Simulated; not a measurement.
{"formula": "YVSn", "space_group": "P4/nmm", "property": "relaxed structure and formation energy", "method": {"name": "r²SCAN", "program": "dft", "known_error": "On magnetic metals in our tests, it missed measured formation enthalpies by 0.08 eV per atom and volumes by 2% on average. Its competing phases and elements may have used any of our builds. Put on one zero, their energies agreed within 0.13 meV per atom in nine of ten, but about one magnetic run in fifty ended in another state."}, "notes": ["A learned potential took the relaxation's first steps, and DFT finished it. No distortion of lower symmetry was looked for, except any that an order of spins or orbitals brings, so the crystal may be unstable against one.", "The values with spin–orbit coupling rest on a further run, with no atom moved and the spins started along c. All the others leave it out.", "The hull is built from a list of measured and predicted phases of these elements, in the same method. Most of those were relaxed by a learned potential and then loosely by DFT, which in a few left the potential's cell as it was.", "In our tests the cohesive energies of 22 transition metals missed by 0.4 eV per atom on average, and a compound carries its elements' errors in proportion.", "The states at the Fermi level are averaged over about 0.1 eV.", "Our list of phases has no other structure of this formula, so none was compared.", "r²SCAN puts grey tin, the reference for Sn, about 0.1 eV per atom too far below white tin, the metal (against the real difference in Mehl et al., arXiv:2010.07168). So a metal's formation energy can be about 0.1 eV too high for each Sn atom, as our fit to measured intermetallics also finds, with a wide scatter. That changes its energy above the hull only where elemental Sn is a competing phase.", "r²SCAN can give a metal moments that are too large, or that the real one lacks, and can choose the wrong order.", "r²SCAN's large moments on V made several metals' volumes over 5% too large in our tests."], "caution": "Some of these results are doubtful; see the notes after them.", "values": {"formation_energy_eV_per_atom": -0.462, "energy_above_hull_meV_per_atom": 112, "cohesive_energy_eV_per_atom": 4.48, "band_gap_eV": 0.0, "states_at_fermi_level_per_eV_per_atom": 0.93, "unenhanced_sommerfeld_coefficient_mJ_per_K2_per_mol_of_atoms": 2.18, "density_g_per_cm3": 6.12, "volume_Å3_per_atom": 23.37, "magnetic_order": "antiferromagnetic", "kind_of_order_is_decided_in_this_method": true, "net_moment_μB_per_formula_unit": 0.0, "formation_energy_with_spin_orbit_eV_per_atom": -0.464, "band_gap_with_spin_orbit_eV": 0.0, "states_at_fermi_level_with_spin_orbit_per_eV_per_atom": 0.93, "dimensions_of_bonding": 3, "is_polar": false, "nearest_neighbours_Å": {"V–Sn": 2.84, "Y–Sn": 3.09}, "neighbours": {"Y": "5 Sn (4 at 3.09 and 1 at 3.26 Å), 4 V at 3.42 Å and 4 Y at 3.88 Å", "V": "4 Sn at 2.84 Å, 4 V at 2.99 Å and 4 Y at 3.42 Å", "Sn": "4 V at 2.84 Å and 5 Y (4 at 3.09 and 1 at 3.26 Å)"}, "lowest_mixture_of_other_formulas": [{"formula": "Y5Sn4", "space_group": "Pnma", "share_of_atoms": 0.6, "formation_energy_eV_per_atom": -0.891, "structure_is_from": "the Materials Project"}, {"formula": "V3Sn", "space_group": "Pm-3n", "share_of_atoms": 0.267, "formation_energy_eV_per_atom": -0.147, "structure_is_from": "the Materials Project"}, {"formula": "V", "share_of_atoms": 0.133}], "energy_above_that_mixture_meV_per_atom": 112}, "structure": {"origin_choice": 2, "cell": {"a": 4.231, "c": 7.834}, "sites": [["Y", "2c", 0.25, 0.25, 0.3424], ["V", "2a", 0.75, 0.25, 0], ["Sn", "2c", 0.25, 0.25, 0.7582]], "relaxed_in": "r²SCAN", "before_relaxation": {"source": "a guess, made by putting other elements into a known structure and scaling its cell", "space_group": "P4/nmm", "origin_choice": 2, "cell": {"a": 4.077, "c": 7.964}, "sites": [["Y", "2c", 0.25, 0.25, 0.3524], ["V", "2a", 0.75, 0.25, 0], ["Sn", "2c", 0.25, 0.25, 0.7554]]}}, "notes_on_the_results": {"notes": ["In a separate calculation of its elastic constants at 0 K, a strain lowered the structure's energy, so it came out mechanically unstable. These values are for it undistorted.", "The formation energy is relative to hcp Y (ferromagnetic in r²SCAN, unlike the real metal; the moments lower that metal by about 40 meV per Y atom), bcc V and grey Sn."]}, "run_times": {"relaxation_and_ground_state": ["The learned potential PET-OMat, first guess at the structure, which DFT may not use (6 atoms): 8 s on 4 vCPUs (AMD EPYC).", "r²SCAN single point, 11 runs: from 8 s (6 atoms, 300 k-points, light settings) to 50 s (12 atoms, 196 k-points, spin-polarised, light settings) on 4 vCPUs (AMD EPYC), summing to 4.1 min.", "r²SCAN single point, 6 runs (spin-polarised): from 11 s (12 atoms, 200 k-points, light settings) to 92 s (24 atoms, 162 k-points) on 16 vCPUs (AMD EPYC), summing to 3.0 min.", "r²SCAN relaxation, 4 runs (spin-polarised): from 14 s (6 atoms, 294 k-points, 6 steps) to 88 s (24 atoms, 98 k-points, 7 steps) on 16 vCPUs (AMD EPYC), summing to 2.7 min.", "r²SCAN single point with band energies (6 atoms, 648 k-points, bands at 160 k-points, spin-polarised): 14 s on 16 vCPUs (AMD EPYC).", "r²SCAN single point with density of states (6 atoms, 128 k-points, 1,024-point k-mesh for the density of states, spin-polarised): 32 s on 4 vCPUs (AMD EPYC).", "r²SCAN+SOC single point with density of states (6 atoms, 128 k-points, 1,024-point k-mesh for the density of states): 23 s on 16 vCPUs (AMD EPYC).", "Together these used 2.0 vCPU-hours."]}}